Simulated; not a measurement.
{"formula": "Ti4CuC2", "space_group": "Cmcm", "property": "Bader charges", "method": {"name": "r²SCAN, with Bader's analysis of the density", "program": "our DFT code", "known_error": "In our tests on over 100 crystals, our DFT code's and VASP's mean charges of an element differed by 0.01 e in the median, and by about 0.3 e at most, in perchlorates, where our DFT code's match a calculation with all the electrons."}, "notes": ["Sites are numbered by element in the order of the structure's list, and are given only where an element's atoms differ by 0.05 e or more.", "A Bader charge is not an oxidation state: in a salt it's usually smaller, and in an alloy it also counts how the atoms share the space.", "Our own script averages the atoms' charges, and gives any maximum of the density on a bond between two like atoms of a non-metal or metalloid to those atoms.", "Electrons between the atoms, as in an electride, count as an atom's unless the density has a maximum there."], "structure": {"cell": {"a": 3.107, "b": 10.372, "c": 10.967}, "sites": [["Ti", "4a", 0, 0, 0], ["Ti", "4c", 0, 0.4265, 0.25], ["Ti", "8f", 0, 0.2617, 0.6073], ["Cu", "4c", 0, 0.1132, 0.25], ["C", "8f", 0, 0.3649, 0.0596]], "relaxed_in": "r²SCAN", "starting_structure": "a calculated one from the Alexandria database"}, "values": {"mean_charges_e": {"Ti": 1.44, "Cu": -1.66, "C": -2.05}, "charges_of_unlike_sites_e": {"Ti1": 1.63, "Ti2": 1.18, "Ti3": 1.48}, "mean_basin_volumes_Å3": {"Ti": 10.1, "Cu": 20.5, "C": 13.7}}, "ground_state": {"method": "r²SCAN", "program": "our DFT code", "energy_above_hull_meV_per_atom": 48, "magnetic_order": "none"}, "run_times": {"this_property": ["Our DFT code, r²SCAN single point with Bader charges (14 atoms, 576 k-points): 25 s on 16 vCPUs (Intel Xeon)."]}}